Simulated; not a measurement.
{"formula": "CeRu3Si2", "space_group": "P6/mmm", "property": "magnetic ground state among collinear orders", "method": {"name": "r²SCAN", "program": "dft", "known_error": "On compounds of Ce, Yb and the actinides in our tests, it told rightly whether a magnet has a net moment or is an antiferromagnet in 29 of 41, and gave moments to 30 of 43 that have no magnetic order."}, "notes": ["The moments are spins alone, and a site's is that within a sphere whose radius is about 0.4 of its atom's shortest bond.", "The polarisation is averaged over about 0.1 eV.", "r²SCAN leaves the 4f electron of trivalent Ce at the Fermi level, which can make an insulator a metal. A partly filled 4f shell has several states in r²SCAN, and a calculation can end in one that is up to 0.1 eV per atom above the lowest.", "r²SCAN can give a metal moments that are too large, or that the real one lacks, and can choose the wrong order.", "The moment on Ce is the spin alone, without the orbital moment, which opposes the spin and is usually larger."], "caution": "Some of these results are doubtful; see the notes after them.", "structure": {"cell": {"a": 5.696, "c": 3.469}, "sites": [["Ce", "1a", 0, 0, 0], ["Ru", "3g", 0.5, 0, 0.5], ["Si", "2c", "1/3", "2/3", 0]], "relaxed_in": "r²SCAN", "starting_structure": "a calculated one from the Materials Project"}, "values": {"magnetic_order": "ferromagnetic", "kind_of_order_is_decided_in_this_method": false, "net_moment_μB_per_formula_unit": 0.42, "magnetisation_T": 0.051, "site_moments_μB": {"Ce": 0.66, "Ru": -0.1}, "spin_polarisation_at_fermi_level_percent": 33, "list_of_orders": [{"order": "parallel spins", "energy_meV_per_magnetic_atom": 0}, {"order": "spins opposed in none of the Ce–Ce pairs at 3.49 Å and 2/3 at 5.68 Å", "energy_meV_per_magnetic_atom": 3.3}, {"order": "spins opposed in half of the Ce–Ce pairs at 3.49 Å and none at 5.68 Å", "energy_meV_per_magnetic_atom": 10.1}, {"order": "spins opposed in half of the Ce–Ce pairs at 3.49 Å and 2/3 at 5.68 Å", "energy_meV_per_magnetic_atom": 13.3}, {"order": "spins opposed in all of the Ce–Ce pairs at 3.49 Å and none at 5.68 Å", "energy_meV_per_magnetic_atom": 19.6}]}, "ground_state": {"method": "r²SCAN", "program": "dft", "energy_above_hull_meV_per_atom": 93}, "notes_on_the_results": {"notes": ["By their coarse meshes of k-points, the list's energies can be several meV off.", "The magnetic order is undecided, since the lowest states are too close to rank with confidence. One of them has opposed spins and no net moment, and the values are for another.", "This is the lowest state found from seven collinear starts. The list's distances and energies, per Ce, are from rougher runs with fewer k-points, on the structure relaxed from parallel spins. With the two compared states relaxed and with the full k-points, the best other state lies 3.1 meV per Ce higher. The list leaves out the state without moments, which lies at +26."]}}